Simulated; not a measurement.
{"formula": "Hf4Ti2Ge3C3", "space_group": "C2/c", "property": "band gap", "method": {"name": "HSE06, without phonons or spin–orbit coupling", "program": "dft", "known_error": "In our tests HSE06 closed several narrow gaps, of up to 0.3 eV, and an optical one of 0.75 eV. A zero can also be false where the real crystal has a lower symmetry."}, "structure": {"cell": {"a": 9.697, "b": 5.599, "c": 13.624, "beta": 103.78}, "sites": [["Hf", "8f", 0.1154, 0.0827, 0.0955], ["Hf", "8f", 0.2177, 0.0834, 0.4045], ["Ti", "8f", 0.0552, 0.4168, 0.9159], ["Ge", "4e", 0, 0.8781, 0.25], ["Ge", "8f", 0.1467, 0.437, 0.2497], ["C", "4c", 0.25, 0.25, 0], ["C", "8f", 0.0822, 0.2534, 0.5]], "relaxed_in": "r²SCAN", "starting_structure": "a calculated one from the Open Quantum Materials Database"}, "values": {"band_gap_eV": 0.0}, "ground_state": {"method": "r²SCAN", "program": "dft", "energy_above_hull_meV_per_atom": 33, "band_gap_eV": 0.0, "band_gap_with_spin_orbit_eV": 0.0, "magnetic_order": "none"}, "run_times": {"this_property": ["HSE06 single point with band energies (24 atoms, 50 k-points, bands at 14 k-points): 92 s on 32 vCPUs (Intel Xeon)."]}}